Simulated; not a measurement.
{"formula": "Li(H2SeO3)(HSeO3)", "space_group": "Pc", "property": "spin–orbit splittings at the band edges", "method": {"name": "r²SCAN with spin–orbit coupling", "program": "dft", "known_error": "In our tests on 11 semiconductors with no atom heavier than tellurium, r²SCAN's split-off energies were typically 5% under the measured ones (in Carrier and Wei, arXiv:cond-mat/0403409), while its gaps are usually too narrow, and its spin splittings have had only one test against measurement (Sakano et al., arXiv:1205.3005)."}, "notes": ["The bands, and so the gap, were made self-consistent with spin–orbit coupling, with no atom moved.", "Coordinates of k are in the reciprocal axes of the conventional cell.", "The remaining notes are on the crystal's structure and ground state.", "The gap in r²SCAN is typically 20 to 30% too narrow, by our tests."], "values": {"r²SCAN_gap_without_the_coupling_eV": 4.8, "r²SCAN_gap_with_the_coupling_eV": 4.79, "valence_top_at": "zone-boundary point k = (0.5, 0, 0)", "conduction_bottom_at": "near k = (0.5, 0.5, −0.04)", "valence_spin_splitting_meV": 0, "valence_spin_splitting_coefficient_α_eV_Å": "under 0.05", "conduction_spin_splitting_meV": 7, "conduction_spin_splitting_coefficient_α_eV_Å": 0.09}, "measured": ["Measured: optical gap 4.9 eV (single crystal, 293 K, optical absorption edge)."], "structure": {"cell": {"a": 5.46, "b": 7.935, "c": 7.137, "beta": 122.91}, "sites": [["Li", "2a", 0, 0.2395, 0], ["H", "2a", 0.0072, 0.392, 0.6063], ["H", "2a", 0.4996, 0.2269, 0.5605], ["H", "2a", 0.9039, 0.1485, 0.3317], ["Se", "2a", 0.33, 0.1008, 0.7752], ["Se", "2a", 0.6149, 0.3935, 0.2282], ["O", "2a", 0.0764, 0.0247, 0.5226], ["O", "2a", 0.171, 0.2724, 0.8038], ["O", "2a", 0.4164, 0.2904, 0.3009], ["O", "2a", 0.5792, 0.2045, 0.7204], ["O", "2a", 0.8094, 0.2291, 0.1973], ["O", "2a", 0.9015, 0.4801, 0.4811]], "relaxed_in": "r²SCAN", "starting_structure": "a measured one, of the deuterated compound, from the Crystallography Open Database"}, "ground_state": {"method": "r²SCAN", "program": "dft", "energy_above_hull_meV_per_atom": 0, "magnetic_order": "none"}, "notes_on_the_results": {"notes": ["Without the coupling, neither edge is a threefold level that lies clear of the other bands, so no split-off energy is given.", "Spins at the valence edge: the band's two branches lie within 1 meV of each other. Near the zone-boundary point k = (0.5, 0, 0) they have no splitting that is linear in k, or one with a coefficient under 0.05 eV Å. The fit gives about 0.005, which is too small to be resolved here.", "Spins at the conduction edge: the band's two branches lie 7.4 meV apart. The edge lies 0.044 Å⁻¹ from the zone-boundary point k = (0.5, 0.5, 0), where time reversal makes them meet, and 1.4 meV lower than the band there. Near that point they part by 2αk, with a linear coefficient α of 0.09 eV Å roughly along [2 0 3], 0.07 along [0 1 0], and next to nothing at right angles to both. The spins circle round the point at right angles to k, in Rashba's pattern. Their component along any one axis makes up at most 59% of their squared length, with each direction of k weighted by its splitting squared. Rashba's pattern makes up 96% of the spins' squared length, with the same weights."]}, "run_times": {"this_property": ["r²SCAN+SOC single point with band energies (24 atoms, 40 k-points, with a search for the band edges over many further k-points): 83 s on 16 vCPUs (Intel Xeon)."]}}